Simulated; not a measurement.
{"formula": "Rb3YCl6", "space_group": "C2/c", "property": "orbital make-up of the electronic states", "method": {"name": "r²SCAN+rVV10, with Löwdin's projections of the states", "program": "our DFT code", "known_error": "In our tests on 61 crystals, our DFT code and VASP agreed within 0.05 eV on a centre and 1 point on a share nine times in ten, but another choice of orbitals often changes a share by 10 to 60% of itself, and typically moves a centre by 0.1 eV, or by 0.3 for an early metal's d and 0.7 for a metal's p."}, "notes": ["Our DFT code projects the states on free atoms' orbitals, made orthogonal by Löwdin's method, and our own script averages over energy, so counts and shares are approximate.", "A shell's centre is the mean energy of the middle 80% of its filled states, over all its element's atoms, and its marks are the means around their 10% and 90% points. Its count includes its share of the bonds, so a formally empty shell has one too.", "Energies are from the valence-band top, and states are counted down to −17 eV. A shell may have gaps between its marks, so its centre is a mean and needn't be a level. Weight in a distant band can pull a mark far out, and the centre too.", "The shares of the highest filled and the lowest empty state are means over any states that are degenerate with them. Those within 0.3 eV can differ, since a flatter band nearby can outweigh that state.", "The rest of the states lies in shells that aren't named, such as most elements' outer s, or in no orbital, as between the atoms. Most metals' empty p shells aren't projected on, so their neighbours' counts and shares take in part of that weight.", "The d shell of Y is wide enough to take in part of the neighbours' states, so its weight in the filled states can be too high.", "These states are calculated without spin–orbit coupling, which would split Rb 4p.", "The remaining notes are on the crystal's structure and ground state.", "The gap of a halide in r²SCAN+rVV10 is typically 25 to 35% too narrow, by our tests."], "caution": "The crystal's structure or ground state is in some doubt; see the notes after the results.", "values": {"filled_shells": {"Rb 4p": {"electrons_per_atom": 6.0, "centre_eV": -8.48, "lower_mark_eV": -8.6, "upper_mark_eV": -8.4}, "Y 4d": {"electrons_per_atom": 1.6, "centre_eV": null, "lower_mark_eV": null, "upper_mark_eV": -1.2}, "Cl 3p": {"electrons_per_atom": 5.6, "centre_eV": -1.05, "lower_mark_eV": -1.9, "upper_mark_eV": -0.3}}, "shares_within_0.3_eV_of_the_valence_band_top_percent": {"Cl 3p": 98, "the rest": 1}, "shares_within_0.3_eV_of_the_conduction_band_bottom_percent": {"Y 4d": 79, "Cl 3p": 9, "the rest": 12}, "shares_of_the_highest_filled_state_percent": {"Cl 3p": 99, "the rest": 1}, "shares_of_the_lowest_empty_state_percent": {"Y 4d": 74, "Cl 3p": 7, "the rest": 19}}, "structure": {"cell": {"a": 25.688, "b": 7.802, "c": 12.539, "beta": 99.15}, "sites": [["Rb", "8f", 0.0494, 0.2198, 0.9264], ["Rb", "8f", 0.1554, 0.1833, 0.6451], ["Rb", "8f", 0.1608, 0.3204, 0.2991], ["Y", "4c", 0.25, 0.25, 0], ["Y", "4e", 0, 0.2969, 0.25], ["Cl", "8f", 0.0567, 0.271, 0.4409], ["Cl", "8f", 0.0607, 0.0616, 0.1802], ["Cl", "8f", 0.0608, 0.4503, 0.7031], ["Cl", "8f", 0.1724, 0.0412, 0.9199], ["Cl", "8f", 0.1737, 0.4583, 0.0324], ["Cl", "8f", 0.2497, 0.112, 0.1927]], "relaxed_in": "r²SCAN+rVV10", "starting_structure": "a calculated one from the Materials Project"}, "ground_state": {"method": "r²SCAN+rVV10", "program": "our DFT code", "energy_above_hull_meV_per_atom": 0, "magnetic_order": "none"}, "notes_on_the_results": {"notes": ["Part of Y 4d lies far down, among the s bands, which pull its lower mark down to −13.2 eV, and can pull its centre too, which comes out at −3.17 eV, so neither is given as a value.", "The highest energy at which Rb 4p holds most of the states is −8.32 eV, and the next band begins 5.90 eV above that.", "The remaining notes are on the crystal's structure and ground state.", "Learned potentials relaxed some other structures of this formula and put them higher, and DFT didn't calculate them, so one may still be lower."]}, "run_times": {"this_property": ["Our DFT code, r²SCAN+rVV10 single point with density of states (40 atoms, 48 k-points, 320-point k-mesh for the density of states): 5.7 min on 16 vCPUs (AMD EPYC)."]}}